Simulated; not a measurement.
{"series": "Zr in the voids of amorphous equal alloys of Zr", "what_changes": "the other metal", "about": "These values are gathered from the members' own records, and the series may have further members that aren't given here. A pair of members is compared in the methods that have both. The methods disagree on it if two put it in opposite orders, each by more than any stated margin, and it's otherwise too close to tell if one is within that margin. Signs are counted likewise. A percentage is null where the mean size is within the margin. Agreement between methods doesn't show that they're right.", "quantities": [{"quantity": "the mean solution energy of an extra atom that was put into a void, against its element, in eV", "methods_and_checks": ["Plane-wave PAW DFT, on paths that a learned potential proposed, in cells of 100 to 120 atoms that learned potentials quenched. The other methods are single points on them, and PBEsol's and RPBE's are scaled to their own volumes. This missed its check. In 16 scored cases in glasses of metals alone, the main method's mean barrier was on average 48% from the measured activation energy of diffusion (Hahn et al., 1987; Dörner and Mehrer, 1991; Sharma et al., 1994; Faupel et al., 2003; Rigoni et al., 2024), and too low in all, where our mark was 20%. So these single hops' barriers and rates shouldn't be taken for those of long-range diffusion. Changes between guests in one glass were off by a mean of 0.18 eV, or 65% of their measured size, and 8 of the 8 over 0.3 eV had the right sign. Ag's mean barrier in CuZr was 32% over a doubtful measurement that we had set aside beforehand. No solution energy was checked. Sites differ, so in nitrides and carbides a case's mean solution energy has a standard error of about 0.24 eV (34% of its typical size), and its mean barrier one of 0.23 eV (18%). In other hosts those are 0.16 eV (26%) and 0.18 eV (16%)."], "members": [{"member": "amorphous Co₅₀Zr₅₀"}, {"member": "amorphous Ni₅₀Zr₅₀", "note": "In 3 of 6 places it took a host atom's site.", "r²SCAN": 0.28, "PBEsol": 0.28, "RPBE": 0.33}, {"member": "amorphous Cu₅₀Zr₅₀", "note": "In 5 of 6 places it took a host atom's site.", "r²SCAN": 0.67, "PBEsol": 0.57, "RPBE": 0.58}, {"member": "amorphous Ru₅₀Zr₅₀", "note": "In 4 of 6 places it took a host atom's site. Its record has doubts on 1 of 6 places.", "r²SCAN": 0.06, "PBEsol": -0.08, "RPBE": 0.02}]}, {"quantity": "the mean barrier of the lowest single hop that was found from where it came to rest, in eV", "methods_and_checks": ["Plane-wave PAW DFT, on paths that a learned potential proposed, in cells of 100 to 120 atoms that learned potentials quenched. The other methods are single points on them, and PBEsol's and RPBE's are scaled to their own volumes. This missed its check. In 16 scored cases in glasses of metals alone, the main method's mean barrier was on average 48% from the measured activation energy of diffusion (Hahn et al., 1987; Dörner and Mehrer, 1991; Sharma et al., 1994; Faupel et al., 2003; Rigoni et al., 2024), and too low in all, where our mark was 20%. So these single hops' barriers and rates shouldn't be taken for those of long-range diffusion. Changes between guests in one glass were off by a mean of 0.18 eV, or 65% of their measured size, and 8 of the 8 over 0.3 eV had the right sign. Ag's mean barrier in CuZr was 32% over a doubtful measurement that we had set aside beforehand. No solution energy was checked. Sites differ, so in nitrides and carbides a case's mean solution energy has a standard error of about 0.24 eV (34% of its typical size), and its mean barrier one of 0.23 eV (18%). In other hosts those are 0.16 eV (26%) and 0.18 eV (16%)."], "members": [{"member": "amorphous Co₅₀Zr₅₀"}, {"member": "amorphous Ni₅₀Zr₅₀", "note": "In 3 of 6 places it took a host atom's site.", "r²SCAN": 0.99, "PBEsol": 0.91, "RPBE": 0.85}, {"member": "amorphous Cu₅₀Zr₅₀", "note": "In 5 of 6 places it took a host atom's site.", "r²SCAN": 1.31, "PBEsol": 1.3, "RPBE": 1.21}, {"member": "amorphous Ru₅₀Zr₅₀", "note": "In 4 of 6 places it took a host atom's site. Its record has doubts on 1 of 6 places.", "r²SCAN": 1.15, "PBEsol": 1.23, "RPBE": 1.09}]}, {"quantity": "the mean energy at that hop's top, against the guest's element, in eV", "methods_and_checks": ["Plane-wave PAW DFT, on paths that a learned potential proposed, in cells of 100 to 120 atoms that learned potentials quenched. The other methods are single points on them, and PBEsol's and RPBE's are scaled to their own volumes. This missed its check. In 16 scored cases in glasses of metals alone, the main method's mean barrier was on average 48% from the measured activation energy of diffusion (Hahn et al., 1987; Dörner and Mehrer, 1991; Sharma et al., 1994; Faupel et al., 2003; Rigoni et al., 2024), and too low in all, where our mark was 20%. So these single hops' barriers and rates shouldn't be taken for those of long-range diffusion. Changes between guests in one glass were off by a mean of 0.18 eV, or 65% of their measured size, and 8 of the 8 over 0.3 eV had the right sign. Ag's mean barrier in CuZr was 32% over a doubtful measurement that we had set aside beforehand. No solution energy was checked. Sites differ, so in nitrides and carbides a case's mean solution energy has a standard error of about 0.24 eV (34% of its typical size), and its mean barrier one of 0.23 eV (18%). In other hosts those are 0.16 eV (26%) and 0.18 eV (16%)."], "members": [{"member": "amorphous Co₅₀Zr₅₀"}, {"member": "amorphous Ni₅₀Zr₅₀", "note": "In 3 of 6 places it took a host atom's site.", "r²SCAN": 1.27, "PBEsol": 1.19, "RPBE": 1.17}, {"member": "amorphous Cu₅₀Zr₅₀", "note": "In 5 of 6 places it took a host atom's site.", "r²SCAN": 1.97, "PBEsol": 1.87, "RPBE": 1.79}, {"member": "amorphous Ru₅₀Zr₅₀", "note": "In 4 of 6 places it took a host atom's site. Its record has doubts on 1 of 6 places.", "r²SCAN": 1.21, "PBEsol": 1.14, "RPBE": 1.11}]}]}